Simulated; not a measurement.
{"formula": "InSb", "space_group": "F-43m", "property": "sound speeds, the Debye temperature, and rough estimates of the thermal conductivity", "method": {"name": "Christoffel's equation for sound, starting from the crystal as relaxed in LDA", "program": "dft", "run_in": "LDA", "by_quantity": ["Debye temperature, longitudinal speed of sound, transverse speed of sound: LDA, from the elastic constants"], "in_general": "The elastic constants, from strained cells in the ground state's own method, give the speeds and the Debye temperature. Cahill's model gives the conductivity of a glass, and Slack's formula a rough one for the crystal, with no scattering calculated and the anharmonicity guessed from Poisson's ratio. In our test on 51 measured crystals, with r²SCAN's elastic constants, Slack's was typically off by a factor of 2.6, either way. The ground state's own program gives the stresses. Our own scripts fit the elastic constants to them, and apply the published formulas."}, "values": {"longitudinal_sound_speed_of_a_polycrystal_in_km/s": 3.61, "shear_sound_speed_of_a_polycrystal_in_km/s": 1.95, "Debye_mean_of_the_sound_speeds_in_km/s": 2.16, "highest_sound_speed_in_any_direction_in_km/s": 3.83, "lowest_sound_speed_in_any_direction_in_km/s": 1.58, "acoustic_impedance_of_a_polycrystal_in_MRayl": 21.1, "Debye_temperature_from_the_elastic_constants_in_K": 199, "least_lattice_thermal_conductivity_at_300_K_by_Cahill's_model_in_W/(m_K)": 0.39, "lattice_thermal_conductivity_at_300_K_by_Slack's_formula_in_W/(m_K)": null}, "structure": {"cell": {"a": 6.45}, "sites": [["In", "4a", 0, 0, 0], ["Sb", "4c", 0.25, 0.25, 0.25]], "relaxed_in": "LDA", "starting_structure": "a measured one from the Crystallography Open Database"}, "notes_on_the_results": {"notes": ["Sound, from the elastic constants by the DFT code's LDA: in a polycrystal 3.61 km/s lengthwise and 1.95 in shear, from a bulk modulus of 46.5 GPa, a shear modulus of 22.3 GPa and a density of 5.86 g/cm³. Its acoustic impedance is 21.1 MRayl.", "The three waves' speeds in km/s are 3.36, 2.24 and 2.24 along a. Over all directions they range from 1.58 to 3.83.", "Debye temperature: 199 K, from a mean speed of 2.16 km/s, which is over the single crystal's directions and weights the slowest waves most.", "Cahill's model gives 0.39 W/(m K) at 300 K for the conductivity that its lattice would have as a glass, which is roughly the least that it could have.", "In LDA it is a metal, whose electrons carry and scatter heat, so Slack's estimate is left out."]}, "run_times": {"this_calculation": ["LDA relaxation in a fixed cell for the elastic constants, 2 runs (2 atoms, 18×18×18 k-mesh, 3 steps): 29 to 30 s each on 16 vCPUs (Intel Xeon)."]}}